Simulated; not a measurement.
{"formula": "Rb2GeCl2F4", "space_group": "C2/m", "property": "refractive index and optical absorption", "method": {"name": "r²SCAN by independent particles, moved to HSE06's gap, without excitons, local fields, phonons or spin–orbit coupling", "program": "dft", "known_error": "In our tests on 54 crystals with direct gaps over 1.2 eV, it missed the refractive index measured below the gap by 3% on average, while Abbe numbers were about a quarter too high, and absorption near the edge was often only half the measured."}, "notes": ["The onsets rest on HSE06's gap, which is too narrow in such halides, and leave out excitons, which lower a real edge and so take back part of that error. In our tests on five, that gap lay from 1.5 eV under the measured edge of absorption to 0.3 above it.", "The remaining notes are on the crystal's structure and ground state.", "The gap of a halide in r²SCAN is typically 25 to 35% too narrow, by our tests."], "structure": {"cell": {"a": 11.847, "b": 6.133, "c": 5.125, "beta": 93}, "sites": [["Rb", "4i", 0.3603, 0, 0.3488], ["Ge", "2a", 0, 0, 0], ["Cl", "4i", 0.1783, 0, 0.8326], ["F", "8j", 0.0461, 0.2106, 0.2262]], "relaxed_in": "r²SCAN", "starting_structure": "a calculated one from the Alexandria database"}, "values": {"refractive_index_at_long_wavelengths": 1.54, "electronic_permittivity": 2.37, "refractive_index_at_589_nm": 1.55, "refractive_index_at_589_nm_by_polarisation": {"at 25° from c": 1.52, "along b": 1.53, "at 22° from a": 1.6}, "birefringence_at_long_wavelengths": 0.078, "birefringence_at_589_nm": 0.084, "abbe_number": 63, "onset_of_direct_absorption_at_1_per_μm_eV": 6.42, "onset_above_band_gap_eV": 0.23, "onset_of_direct_absorption_at_10_per_μm_eV": 7.32, "direct_absorption_at_589_nm_per_μm": 0, "efficiency_of_an_ideal_solar_cell_0.5_μm_thick_by_direct_absorption_percent": 0.0}, "ground_state": {"method": "r²SCAN", "program": "dft", "energy_above_hull_meV_per_atom": 54, "magnetic_order": "none"}, "notes_on_the_results": {"notes": ["Every transition is moved up by 0.95 eV, which makes the least direct gap 6.31 eV, as in HSE06. The band gap in HSE06 is 6.18 eV, and without phonons nothing is absorbed between the two.", "The transition across r²SCAN's least direct gap, at Γ, is weak: its Kane energy 2|p|²/m is 0.43 eV, as a mean over polarisations. The first transition at that point whose mean Kane energy is 1 eV or more lies 0.67 eV higher.", "Some polarisation reaches 1 per μm at 6.34 eV, and at 6.87 eV all of them do, a spread of 0.54 eV. The first polarisation lies along b and the last at 41° from c, 90° apart.", "Up to 13 eV, the mean ε₂, smoothed by 0.1 eV, has peaks of 1.6 at 7.9 eV, 0.47 at 8.9 eV, 3.9 at 10.7 eV and 5.1 at 11.3 eV."]}, "run_times": {"this_property": ["HSE06 single point with band energies (9 atoms, 30 k-points, bands at 6 k-points): 12 s on 16 vCPUs (Intel Xeon).", "r²SCAN single point with independent-particle optics (9 atoms, 90 k-points, 73 bands, k·p interpolation between the k-points): 53 s on 4 vCPUs (Intel Xeon).", "r²SCAN single point with independent-particle optics (9 atoms, 90 k-points, 1 k-point for the optics, 22 empty bands): 20 s on 4 vCPUs (Intel Xeon).", "Together these used 8.1 vCPU-minutes."]}}